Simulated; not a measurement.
{"formula": "La2NiGe3", "space_group": "Fmmm", "property": "electric field gradients and quadrupole couplings", "method": {"name": "r²SCAN", "program": "our DFT code", "known_error": "In our tests on 74 crystals, 83 quadrupole couplings of various elements lay typically 10% from the measured ones, and within 25% four times in five, though small ones can be far off."}, "notes": ["The gradients are for atoms at rest. Vzz is the tensor's principal value of largest size. A coupling is the size of eQVzz/h, for the isotope's tabulated quadrupole moment Q (Stone, IAEA, INDC(NDS)-0833, 2021). A site's number counts its element's sites in the structure's order.", "The gradient at Ni is less sure than the known error says. In our repeats of gradients over 0.3 × 10²¹ V/m² that passed our other checks, our DFT code's and VASP's sizes differed by over a quarter at 17 of 48 sites of Ni and 12 of 44 of Ir, against 4% of all others."], "caution": "Some of these results are doubtful; see the notes after them.", "structure": {"cell": {"a": 8.383, "b": 8.812, "c": 14.498}, "sites": [["La", "8f", 0.25, 0.25, 0.25], ["La", "8h", 0, 0.2453, 0], ["Ni", "8i", 0, 0, 0.3338], ["Ge", "8i", 0, 0, 0.1737], ["Ge", "16n", 0.2382, 0, 0.4133]], "relaxed_in": "r²SCAN", "starting_structure": "a calculated one from the Alexandria database"}, "values": {"sites": {"La1": {"Vzz_1e21_V_per_m2": 2.25, "asymmetry": 0.42, "Vzz_axis": "along c", "isotope": "139La", "quadrupole_coupling_size_MHz": 11.2, "highest_NQR_line_MHz": 2.36}, "La2": {"Vzz_1e21_V_per_m2": -2.22, "asymmetry": 0.37, "Vzz_axis": "along c", "isotope": "139La", "quadrupole_coupling_size_MHz": 11.1, "highest_NQR_line_MHz": 2.34}, "Ni": {"Vzz_1e21_V_per_m2": 1.0, "asymmetry": 0.03, "isotope": "61Ni", "quadrupole_coupling_size_MHz": 3.92, "highest_NQR_line_MHz": 1.96}, "Ge1": {"Vzz_1e21_V_per_m2": 9.71, "asymmetry": 0.53, "isotope": "73Ge", "quadrupole_coupling_size_MHz": 46.0, "highest_NQR_line_MHz": 7.5}, "Ge2": {"Vzz_1e21_V_per_m2": 9.28, "asymmetry": 0.38, "isotope": "73Ge", "quadrupole_coupling_size_MHz": 44.0, "highest_NQR_line_MHz": 7.25}}}, "ground_state": {"method": "r²SCAN", "program": "our DFT code", "energy_above_hull_meV_per_atom": 0, "magnetic_order": "none"}, "notes_on_the_results": {"notes": ["At Ni, Ge1 and Ge2, a coarser mesh of k-points may change the gradient by up to a quarter, or by 0.04 × 10²¹ V/m² where it is small."]}, "run_times": {"this_property": ["Our DFT code, r²SCAN single point with electric field gradients, 2 runs (12 atoms): 17 s (360 k-points) and 29 s (768 k-points) on 16 vCPUs (AMD EPYC)."]}}